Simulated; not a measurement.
{"formula": "Cu2BeSiS4", "space_group": "I-42m", "property": "point defect", "of": {"defect": "Be on Si's site"}, "method": {"name": "r²SCAN supercell at one k-point, searched from several starting structures in PBEsol, corrected for its size, and set against HSE06's band edges", "program": "VASP 6.6.1, with our DFT code for the band edges and the permittivity, and pydefect 0.10.1 for the correction"}, "notes": ["Charges from +2 to −2 were calculated, in a supercell of 48 atoms whose images lie 9.5 Å apart. There, at one mean-value k-point, away from Γ, VASP relaxed 15 defect structures with PBEsol, and then, with r²SCAN, the best at each charge that the defect held. A relaxation stops, often at its first step in the second functional, once it is predicted to gain under 4 meV more in the first or 8 meV in the second, and that gain is counted. One that runs out of steps may have up to 50 meV left. The size correction (after Kumagai and Oba) uses a static permittivity of 8.3 to 8.8 by axis.", "Each charge's spin was chosen at a k-point that splits degenerate levels, and in PBEsol unless another came close there, so a higher one may be the true one. Only the nearest neighbours are listed, so longer bonds may be left out. HSE06 often makes so wide a gap too narrow, by a few tenths of an eV or, in the widest, by over 2 eV, so levels may lie further from one edge or both than is given, and one just inside the true gap may be missed. The edges' error also passes into the formation energies of charged states, and of those with a shallow or localised carrier.", "The remaining notes are on the crystal's structure and ground state.", "r²SCAN puts Cu's and Ag's filled d levels too high, so such a compound's gap is typically 0.6 to 1.1 eV too narrow, and can close."], "caution": "Some of these results are doubtful; see the notes after them.", "structure": {"cell": {"a": 5.005, "c": 10.596}, "sites": [["Cu", "4d", 0, 0.5, 0.25], ["Be", "2a", 0, 0, 0], ["Si", "2b", 0, 0, 0.5], ["S", "8i", 0.2493, 0.2493, 0.1158]], "relaxed_in": "r²SCAN", "starting_structure": "a calculated one, made by putting other elements into a structure from the Materials Project or the Crystallography Open Database and relaxing it with the learned potential PET-OMat"}, "values": {"host_band_gap_eV": 2.71, "stable_charges": null, "transition_levels": [{"charges": "0/-1", "above_valence_band_eV": null, "below_conduction_band_eV": null}, {"charges": "-1/-2", "above_valence_band_eV": null, "below_conduction_band_eV": null}], "formation_energy_with_fermi_level_at_valence_band_top_eV": {"0": null, "-1": null, "-2": 3.31}, "formation_energy_with_fermi_level_in_mid_gap_eV": 0.6, "growth_for_these_energies": {"favours_the_defect": "most", "chemical_potentials_from_elements_at_0_K_eV": {"Be": -1.45, "Si": -0.28}, "in_equilibrium_with": ["the phases into which the crystal would decompose, in its place", "solid BeS from the Materials Project", "solid Cu₄Si from our own calculations", "solid SiS₂ from the Materials Project", "solid Cu₅Si₂S₇ (structure by analogy)"]}, "unpaired_electrons": {"0": null, "-1": 1, "-2": 0}}, "ground_state": {"method": "r²SCAN", "program": "our DFT code", "energy_above_hull_meV_per_atom": 35, "magnetic_order": "none"}, "notes_on_the_results": {"notes": ["Aligned by the mean electrostatic potential, HSE06's valence-band top lies 0.72 eV below r²SCAN's, and its conduction-band bottom 0.12 eV above r²SCAN's, whose gap is 1.88 eV with the supercell's settings. Unless it is said below, a deep level stays put while those edges move, so its depth changes by that edge's shift.", "It isn't known whether the defect can turn positive.", "At a charge of −2, it has 4 S at 2.13 Å, where Si had 4 S at 2.16 Å. At a charge of −1, with one unpaired electron, it has 4 S at 2.11 to 2.14 Å, where Si had 4 S at 2.16 Å. At a charge of 0, with two unpaired electrons, it has 4 S at 2.12 Å, where Si had 4 S at 2.16 Å.", "These energies put the crystal 20 meV per atom above its competing phases of other formulas, which is within the functional's error, so it is taken as level with them, which narrows the chemical potentials' range or fixes them.", "The following capture's numbers are only for information, and aren't settled, since the energy of one of its two charges isn't. At a charge of −1 the defect can capture an electron from the conduction-band bottom, which frees 1.43 eV. The atoms then move, by 0.8 amu^½ Å in mass-weighted distance, and give 0.09 eV to phonons, so the emission peaks at 1.34 eV. Of that relaxation, 0.06 eV is the correction for the cell's size, mostly for the ions' polarisation beyond it. The motion and its forces are only those within the cell. They relax too little within the cell for the phonons' energy to be told from noise, but by a classical estimate the band is 0.16 eV wide at half its height at 300 K. As it came, that energy is 46 meV, for a Huang–Rhys factor of 2.1, which is only for information. The two states' parabolas cross 4.8 eV up, which is the classical barrier to capture without light. Any error in HSE06's gap passes into these energies.", "This method gives each carrier all of its band edge's move from r²SCAN to HSE06, or none of it, though a carrier may really take a part. Carriers that several atoms near the defect share are given none, which may leave the calculated state too low at a charge of +1, 0 and −1. Carriers in a wide orbital are given all of it, which raises the calculated state by 2.9 eV at a charge of +2 and 0.7 eV at +1, and may be too much. So the energy at a charge of +2, +1, 0 or −1 turns on that, and isn't settled. That leaves the list of stable charges and the levels (0/−1) and (−1/−2) unsettled.", "These further numbers aren't settled. At a charge of −1 the search for a trapped hole found one that is bound by 0.94 eV, but only 23% of it lies on its leading atom. The distortion that traps the hole costs 0.30 eV, so that its light would peak at 1.47 eV.", "With the Fermi level near enough to the conduction-band bottom its energy is below zero, so it would form until it had pushed the Fermi level back.", "With two or more holes, this defect may have a lower structure than the search found, since the atoms around it can then bond or move in more ways than were tried. So the values that this is likeliest to change aren't given, and the others are for the structures that were found.", "The remaining notes are on the crystal's structure and ground state.", "The crystal lies 35 meV per atom above another structure of this formula, one from our own calculations in space group I-4."], "on_the_method": {"known_error": "This sort of defect wasn't checked systematically, but donors' levels deeper than 0.1 eV were 0.4 eV from measured ones on average, and anion vacancies' 0.6 eV; formation energies were 0.5 eV off for Schottky and Frenkel pairs, nearly all in halides, and a like calculation of neutral oxygen vacancies was 0.8 eV off."}}, "run_times": {"this_property": ["Our DFT code, r²SCAN single point (8 atoms, 75 k-points): 7 s on 4 vCPUs (AMD EPYC).", "Our DFT code, HSE06 single point with band energies (8 atoms, 75 k-points, bands at 4 k-points): 46 s on 16 vCPUs (AMD EPYC).", "Our DFT code, r²SCAN single point with band energies (8 atoms, 147 k-points, bands at 4 k-points): 11 s on 4 vCPUs (AMD EPYC).", "Our DFT code, r²SCAN DFPT Γ-point phonons, permittivity and Born charges with their ground state (8 atoms, 128 k-points, further k-points of its own for the field's response): 20 s on 16 vCPUs (AMD EPYC).", "pydefect, finite-size charge corrections, 22 runs: 2 to 3 s each on 4 vCPUs, summing to 53 s.", "Its runs, timed or not, include those on the perfect crystal, and any on an element, but not those behind its hull of competing phases."]}}